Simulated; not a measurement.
{"formula": "Ca3Fe2Si3O12", "space_group": "Ia-3d", "property": "relaxed structure and ground state", "method": {"name": "HSEsol", "program": "dft", "in_general": "The crystal is relaxed with density functional theory in a plane-wave PAW code, using HSEsol, a hybrid of PBEsol with a quarter of exact exchange at short range, with spin. DFT starts from a learned potential's guess (PET-MAD or PET-OMat) where that lies near the starting structure, and from the starting structure too where the guess goes far. A few collinear magnetic orders are tried wherever a moment survives, and the relaxation keeps the starting symmetry unless such an order lowers it. All this is at 0 K, for perfectly ordered crystals, without zero-point energy, spin–orbit coupling, a Hubbard U or long-range dispersion forces. Here r²SCAN relaxes each crystal first and searches its magnetic orders. HSEsol then relaxes it again on a coarser k-mesh, and its energy is corrected to the usual mesh by the change that r²SCAN shows between the two. In HSE06, where we tested it, that leaves an error of about 2 meV per atom in an insulator, and up to 20 in a metal. Where both functionals give a crystal no moments and a gap of over 0.15 eV, and r²SCAN shows that the coarser mesh displaces its structure, that is corrected in the same way.", "caveats": ["HSEsol keeps HSE06's screening length, which HSE06's authors chose partly by its agreement with 13 solids' measured band gaps, and this crystal may have been among them."]}, "values": {"volume_Å3_per_atom": 10.72, "density_g_per_cm3": 3.94, "formation_energy_eV_per_atom": -2.882, "band_gap_eV": 3.97, "least_direct_gap_eV": 3.97, "magnetic_order": "antiferromagnetic", "net_spin_moment_μB_per_formula_unit": 0.0, "largest_atomic_spin_moment_μB": 4.08}, "structure": {"cell": {"a": 11.969}, "sites": [["Ca", "24c", 0.125, 0, 0.25], ["Fe", "16a", 0, 0, 0], ["Si", "24d", 0.375, 0, 0.25], ["O", "96h", 0.0391, 0.0489, 0.6553]], "relaxed_in": "HSEsol", "starting_structure": "a measured one from the Crystallography Open Database", "before_relaxation": {"space_group": "Ia-3d", "cell": {"a": 12.064}, "sites": [["Ca", "24c", 0.125, 0, 0.25], ["Fe", "16a", 0, 0, 0], ["Si", "24d", 0.375, 0, 0.25], ["O", "96h", 0.0393, 0.0486, 0.6554]]}}, "measured": ["Measured at an unlisted temperature: a = 12.064 Å (Pilati et al., Acta Crystallographica B, 1996; COD 2101484). The relaxed volume is 2.3% smaller. In the measured cell, the relaxed fractional coordinates put every atom within 0.01 Å of its measured place."], "notes_on_the_results": {"notes": ["Relaxed Ca₃Fe₂Si₃O₁₂: space group Ia-3d, 80 atoms in the primitive cell, 10.72 Å³ per atom, 3.94 g/cm³", "Neighbours: Ca has 8 O (4 at 2.34 and 4 at 2.48 Å). Fe has 6 O at 2.00 Å [FeO₆ octahedron]. Si has 4 O at 1.64 Å [SiO₄ tetrahedron, angles 102 to 113°]. O has 1 Si at 1.64 Å, 1 Fe at 2.00 Å (Si–O–Fe 133°) and 2 Ca at 2.34 and 2.48 Å. The shortest Ca–Si distance is 2.99 Å, Ca–Fe 3.35 Å, Fe–Si 3.35 Å, Ca–Ca 3.66 Å and Si–Si 3.66 Å.", "Formation energy: −2.882 eV per atom, from fcc Ca (space group Fm-3m), ferromagnetic bcc Fe (space group Im-3m), Si (space group Fd-3m) and O₂ molecules.", "Magnetism: antiferromagnetic, with no net moment. Spins are opposed in half of the Fe–Fe pairs at 5.18 Å and in 2/3 at 5.98 Å. The moments within atomic spheres, whose radii are about 0.4 of each atom's shortest bond and so grow with it, are Fe ±4.08, O ±0.08 μB. r²SCAN searched the magnetic orders from 15 collinear starts, and its best with opposed spins was then relaxed in HSEsol, as were parallel spins. In HSEsol it lies 12.0 meV per Fe below them. The hybrid's coarser k-mesh shifts r²SCAN's own difference between the two by 11 meV per Fe, and may shift the hybrid's by much of that. So that difference isn't given as the energy between orders. In r²SCAN itself, the best order with opposed spins lies 10.1 meV per Fe below parallel spins.", "r²SCAN had relaxed the crystal to 10.98 Å³ per atom.", "Band gap (HSEsol): 3.97 eV, direct, at Γ. On this structure r²SCAN's gap is 2.01 eV, and direct."]}, "run_times": {"this_calculation": ["The learned potential PET-OMat, first guess at the structure, which DFT may not use (80 atoms): 8 s on 4 vCPUs (Intel Xeon).", "r²SCAN single point, 21 runs (80 atoms, spin-polarised): from 12 s (2×2×2 k-mesh, light settings) to 4.6 min (4×4×4 k-mesh) on 16 vCPUs, summing to 19 min.", "r²SCAN single point, 3 runs (80 atoms): from 14 s (2×2×2 k-mesh, light settings) to 26 s (2 k-points, spin-polarised) on 4 vCPUs (AMD EPYC), summing to 64 s.", "r²SCAN relaxation (80 atoms, 3×3×3 k-mesh, spin-polarised, 5 steps): 46 s on 16 vCPUs (Intel Xeon).", "HSEsol single point, 4 runs (80 atoms, 2 k-points, spin-polarised): 6.4 to 10 min each on 16 vCPUs (AMD EPYC), summing to 33 min.", "PBEsol+U single point (80 atoms, 2×2×2 k-mesh, spin-polarised): 15 s on 16 vCPUs (AMD EPYC).", "PBEsol+U single point (80 atoms, 2×2×2 k-mesh, spin-polarised): 26 s on 4 vCPUs (AMD EPYC).", "HSEsol relaxation, 2 runs (80 atoms, 2 k-points, spin-polarised, 5 steps): 24 to 35 min each on 16 vCPUs.", "r²SCAN single point with band energies, 2 runs (80 atoms, 4×4×4 k-mesh, spin-polarised): 63 s (bands at 13 k-points) and 2.9 min (bands at 14 k-points) on 16 vCPUs.", "HSEsol single point with band energies (80 atoms, 4 k-points, bands at 1 k-point, spin-polarised): 8.3 min on 32 vCPUs (AMD EPYC).", "Together these used 35 vCPU-hours."]}}